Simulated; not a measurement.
{"formula": "CuPN2", "space_group": "I-42d", "property": "point defect", "of": {"defect": "Li on Cu's site"}, "method": {"name": "r²SCAN supercell at one k-point, searched from several starting structures in PBEsol, corrected for its size, and set against HSE06's band edges", "program": "VASP 6.6.1, with our DFT code for the band edges and the permittivity, and pydefect 0.10.1 for the correction", "known_error": "This sort of defect wasn't checked systematically, but donors' levels deeper than 0.1 eV were 0.4 eV from measured ones on average, and anion vacancies' 0.6 eV, and localised holes were up to 0.8 eV too deep; formation energies were 0.5 eV off for Schottky and Frenkel pairs, nearly all in halides, and a like calculation of neutral oxygen vacancies was 0.8 eV off."}, "notes": ["Charges from +2 to −2 were calculated, in a supercell of 96 atoms whose images lie 9.9 Å apart. There, at one mean-value k-point, away from Γ, VASP relaxed eleven defect structures with PBEsol, and then, with r²SCAN, the best at each charge that the defect held. A relaxation stops, often at its first step in the second functional, once it is predicted to gain under 4 meV more in the first or 8 meV in the second, and that gain is counted. One that runs out of steps may have up to 50 meV left. The size correction (after Kumagai and Oba) uses a static permittivity of 10.3 to 10.4 by axis.", "Aligned by the mean electrostatic potential, HSE06's valence-band top lies 1.15 eV below r²SCAN's, and its conduction-band bottom 0.01 eV below r²SCAN's, whose gap is 2.14 eV with the supercell's settings. Unless it is said below, a deep level stays put while those edges move, so its depth changes by that edge's shift.", "The remaining notes are on the crystal's structure and ground state.", "The gap in r²SCAN is typically 20 to 30% too narrow, by our tests."], "caution": "Some of these results are doubtful; see the notes after them.", "structure": {"cell": {"a": 4.461, "c": 7.692}, "sites": [["Cu", "4a", 0, 0, 0], ["P", "4b", 0, 0, 0.5], ["N", "8d", 0.3341, 0.25, 0.125]], "relaxed_in": "r²SCAN", "starting_structure": "a calculated one from the Materials Project"}, "values": {"host_band_gap_eV": 3.29, "stable_charges": [1, 0], "transition_levels": [{"charges": "+1/0", "above_valence_band_eV": 0.09, "below_conduction_band_eV": 3.2, "kind": "hole localised at the defect"}], "formation_energy_with_fermi_level_at_valence_band_top_eV": {"+1": -0.02, "0": 0.07}, "formation_energy_with_fermi_level_in_mid_gap_eV": 0.07, "growth_for_these_energies": {"chemical_potentials_from_elements_at_0_K_eV": {"Li": -2.88, "Cu": 0.0}, "in_equilibrium_with": ["the phases into which the crystal would decompose, in its place", "elemental Cu", "solid P₃N₅ from the Materials Project", "solid LiP₄N₇ (structure by analogy)"]}, "unpaired_electrons": {"+1": 1, "0": 0}}, "ground_state": {"method": "r²SCAN", "program": "our DFT code", "energy_above_hull_meV_per_atom": 16, "magnetic_order": "none"}, "notes_on_the_results": {"notes": ["At the level (+1/0) the hole is localised on a single Cu (one with 4 N neighbours). Its energy is taken from the orbital that it empties, in the distorted cell with that orbital filled, since r²SCAN would spread it out, and moves with the valence-band top from r²SCAN to HSE06.", "At a charge of 0, it has 4 N at 2.09 Å, where Cu had 4 N at 2.09 Å. At a charge of +1 the defect has the localised hole. 52% of its orbital is on one Cu, with 17% on another Cu nearby. The first Cu's 4 bonds to N, of 2.10 Å, change by between −0.04 and +0.03 Å.", "By these energies the crystal can't form from N₂ at 1000 K and 1 bar (−1.03 eV for N), so, of the growths that its competing phases allow, the one that needs the least of that gas is taken, whether or not it is the best. These energies put the crystal 14 meV per atom above its competing phases of other formulas, which is within the functional's error, so it is taken as level with them, which narrows the chemical potentials' range or fixes them.", "These further numbers aren't settled. The distortion that traps the hole costs 0.22 eV, so that its light would peak at 2.98 eV.", "With the Fermi level less than 0.02 eV above the valence-band top its energy is below zero, so it would form until it had pushed the Fermi level back.", "The level (+1/0) lies so near the valence-band top that the charge +1 may not be stable. An electron that might trap itself beside it wasn't sought. Only the nearest neighbours are listed, so longer bonds may be left out. HSE06 often makes so wide a gap too narrow, by a few tenths of an eV or, in the widest, by over 2 eV, so levels may lie further from one edge or both than is given, and one just inside the true gap may be missed. The edges' error also passes into the formation energies of charged states, and of those with a shallow or localised carrier."]}, "run_times": {"this_property": ["Our DFT code, r²SCAN single point (8 atoms, 5×5×5 k-mesh): 5 s on 4 vCPUs (AMD EPYC).", "Our DFT code, HSE06 single point with band energies (8 atoms, 5×5×5 k-mesh, bands at 2 k-points): 12 s on 16 vCPUs (AMD EPYC).", "Our DFT code, r²SCAN single point with band energies (8 atoms, 245 k-points, bands at 4 k-points): 7 s on 4 vCPUs (AMD EPYC).", "Our DFT code, r²SCAN DFPT Γ-point phonons, permittivity and Born charges with their ground state (8 atoms, 200 k-points, further k-points of its own for the field's response): 14 s on 16 vCPUs (AMD EPYC).", "pydefect, finite-size charge corrections, 12 runs: 2 to 4 s each on 4 vCPUs (AMD EPYC), summing to 34 s.", "Its runs, timed or not, include those on the perfect crystal, and any on an element, but not those behind its hull of competing phases."]}}